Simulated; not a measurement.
{"formula": "AlF3", "space_group": "R-3c", "property": "point defect", "of": {"defect": "Be on Al's site"}, "method": {"name": "HSE06 supercell at one k-point, with the atoms relaxed from where r²SCAN left them after a search in PBEsol, and corrected for its size, with r²SCAN's changes of energy in a larger supercell of 152 atoms", "program": "VASP 6.6.1, with our DFT code for the band gap and the permittivities, and pydefect 0.10.1 for the correction", "known_error": "Only two deep acceptors' levels were checked, which were 0.06 and 0.13 eV deeper than measured; it binds localised holes less deeply than our study in r²SCAN, by up to 2 eV in the widest gaps; those tests had no larger supercell and no relaxation in the hybrid."}, "notes": ["Charges from +3 to −1 were calculated, in a supercell of 64 atoms whose images lie 9.8 Å apart. There, at one mean-value k-point, away from Γ, VASP relaxed 17 defect structures with PBEsol, and then, with r²SCAN, the best at each charge that the defect held. A relaxation stops, often at its first step in the second functional, once it is predicted to gain under 4 meV more in the first or 8 meV in the second, and that gain is counted. One that runs out of steps may have up to 50 meV left. The size correction (after Kumagai and Oba) uses a static permittivity of 4.7 to 4.9 by axis.", "Each charge's spin was chosen in PBEsol, at a k-point that splits degenerate levels, so a higher one may be the true one. Only the nearest neighbours are listed, so longer bonds may be left out.", "The remaining notes are on the crystal's structure and ground state.", "The gap of a halide in r²SCAN is typically 25 to 35% too narrow, by our tests."], "caution": "Some of these results are doubtful; see the notes after them.", "structure": {"cell": {"a": 4.884, "c": 12.482}, "sites": [["Al", "6b", 0, 0, 0], ["F", "18e", 0.4136, 0, 0.25]], "relaxed_in": "r²SCAN", "starting_structure": "a measured one from the Crystallography Open Database"}, "values": {"host_band_gap_eV": 10.52, "stable_charges": [1, 0, -1], "further_charges_may_be_stable": true, "transition_levels": [{"charges": "+1/0", "above_valence_band_eV": 1.19, "below_conduction_band_eV": 9.33}, {"charges": "0/-1", "above_valence_band_eV": 1.85, "below_conduction_band_eV": 8.67}], "capture_of_a_carrier": {"charge_before": 0, "captures": "electron", "zero_phonon_line_eV": 8.67, "relaxation_energy_eV": 2.88, "mean_phonon_energy_meV": 69, "huang_rhys_factor": 41.5, "classical_barrier_to_nonradiative_capture_eV": 2.91, "emission_peak_if_radiative_eV": 5.79, "emission_width_at_300_K_eV": 1.13}}, "ground_state": {"method": "r²SCAN", "program": "our DFT code", "energy_above_hull_meV_per_atom": 0, "magnetic_order": "none"}, "notes_on_the_results": {"notes": ["VASP then relaxed the perfect cell and six of the defect's structures in HSE06, on the same lattice. The perfect cell's atoms moved by up to 0.01 Å, which gained 0.01 eV, and the defect's structures were given the same moves beforehand. The valence-band top is the perfect cell's highest level, moved by r²SCAN's step from its k-point to the true top. The gap of 10.52 eV is HSE06's by our DFT code on r²SCAN's structure, plus the 0.01 eV by which relaxing widened it at the cell's k-point.", "With r²SCAN, VASP also relaxed the states that are stable or nearly so in a larger supercell, of 152 atoms whose images lie 12.5 Å apart, and corrected them likewise. That changed their energies by −0.03 eV at 0 and +0.03 eV at −1. HSE06 wasn't run in that cell, and its energies at those charges are given the same changes.", "As the Fermi level rises through the gap, the defect's charge goes from +1 to 0, then −1. (+1/0) lies 1.19 eV above the valence-band top and 9.33 eV below the conduction-band bottom. (0/−1) lies 1.85 eV above the valence-band top and 8.67 eV below the conduction-band bottom.", "Counting from the valence-band top, the study from r²SCAN's energies, in HSE06's gap of 10.51 eV on r²SCAN's structure, has (0/−1) at 3.73 eV. That study's energy at a charge of 0 isn't plain r²SCAN's, whose self-interaction tends to spread a carrier. The trapped hole's energy is taken from its orbital, as calculated in the same structure without that carrier.", "At a charge of −1, it has 6 F at 1.76 Å, where Al had 6 F at 1.80 Å. At a charge of 0, with one unpaired electron and 95% of the atoms' spin on two F, it has 5 F at 1.55 to 1.95 Å, where Al had 6 F at 1.80 Å, and lies 0.4 Å off the site. At a charge of +1, with two unpaired electrons and 96% of the atoms' spin on four F, it has 4 F at 1.52 to 1.64 Å, where Al had 6 F at 1.80 Å, and lies 0.6 Å off the site.", "In HSE06 some of the charge is in a band at a charge of +3, so that state is left out.", "At a charge of +2 the run of a structure that isn't among the stable ones in r²SCAN didn't finish soundly, and is left out.", "The defect's own relaxation in HSE06 gained 1.49 eV at +1, 0.21 eV at 0 and 0.01 eV at −1. With self-interaction taken out, the study in r²SCAN traps a hole 3.73 eV from the valence-band top, at a charge of 0. Methods can differ by half an eV or more on such a carrier, even on one structure.", "At a charge of 0 the defect can capture an electron from the conduction-band bottom, which frees 8.67 eV. The atoms then move, by 3.2 amu^½ Å in mass-weighted distance, and give 2.88 eV to phonons, so the emission peaks at 5.79 eV. Of that relaxation, 0.72 eV is the correction for the cell's size, mostly for the ions' polarisation beyond it. The motion and its forces are only those within the cell. By the forces that set off that motion, the phonons' mean energy is 69 meV, and so the Huang–Rhys factor is 41. That makes the band 1.05 eV wide at half its height in the cold, and 1.13 eV at 300 K. The two states' parabolas cross 2.9 eV up, which is the classical barrier to capture without light. Any error in HSE06's gap passes into these energies. Stiff modes rule the phonons' mean energy, so the Huang–Rhys factor is a lower bound. In our one test, HSE06 put the emission of C in GaN 0.6 eV too low.", "No starting structure put a second hole into the first one's distortion, so a state with two may lie lower than any here, which would deepen its level or add one.", "HSE06 often makes so wide a gap too narrow, by a few tenths of an eV or, in the widest, by over 2 eV, so levels may lie further from one edge or both than is given, and one just inside the true gap may be missed."]}, "run_times": {"this_property": ["Our DFT code, r²SCAN single point (8 atoms, 5×5×5 k-mesh): 4 s on 4 vCPUs (AMD EPYC).", "Our DFT code, HSE06 single point with band energies (8 atoms, 4×4×4 k-mesh, bands at 1 k-point): 8 s on 16 vCPUs (AMD EPYC).", "Our DFT code, r²SCAN single point with band energies (8 atoms, 6×6×6 k-mesh, bands at 4 k-points): 4 s on 4 vCPUs (AMD EPYC).", "Our DFT code, r²SCAN DFPT Γ-point phonons, permittivity and Born charges with their ground state (8 atoms, 5×5×5 k-mesh, 5×5×5 k-mesh for the density and further k-points of its own for the field's response): 8 s on 16 vCPUs (AMD EPYC).", "pydefect, finite-size charge corrections, 33 runs: 2 to 4 s each on 4 vCPUs, summing to 79 s.", "Its runs, timed or not, include those on the perfect crystal, and the semilocal search for the defect's structures."]}}